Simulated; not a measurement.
{"formula": "TlMo6Se8", "space_group": "R-3", "property": "orbital make-up of the electronic states", "method": {"name": "r²SCAN, with Löwdin's projections of the states", "program": "our DFT code", "known_error": "In our tests on 61 crystals, our DFT code and VASP agreed within 0.05 eV on a centre and 1 point on a share nine times in ten, but another choice of orbitals often changes a share by 10 to 60% of itself, and typically moves a centre by 0.1 eV, or by 0.3 for an early metal's d and 0.7 for a metal's p."}, "notes": ["Our DFT code projects the states on free atoms' orbitals, made orthogonal by Löwdin's method, and our own script averages over energy, so counts and shares are approximate.", "A shell's centre is the mean energy of the middle 80% of its filled states, over all its element's atoms, and its marks are the means around their 10% and 90% points. Its count includes its share of the bonds, so a formally empty shell has one too.", "Energies are from the Fermi level, and states are counted down to −17 eV. A shell may have gaps between its marks, so its centre is a mean and needn't be a level. Weight in a distant band can pull a mark far out, and the centre too.", "Densities of states are of both spins, and are converged to about 5%, except beside narrow peaks and in dips. Those at the Fermi level are averaged over about 0.1 eV, so beside a steep edge they take in its tail.", "The rest of the states lies in shells that aren't named, such as most elements' outer s, or in no orbital, as between the atoms. Most metals' empty p shells aren't projected on, so their neighbours' counts and shares take in part of that weight.", "These states are calculated without spin–orbit coupling, which would split Se 4p and Tl 6p."], "values": {"filled_shells": {"Tl 6s": {"electrons_per_atom": 1.9, "centre_eV": -4.79, "lower_mark_eV": -6.5, "upper_mark_eV": -1.4}, "Tl 6p": {"electrons_per_atom": 1.0, "centre_eV": null, "lower_mark_eV": null, "upper_mark_eV": -1.1}, "Mo 4d": {"electrons_per_atom": 5.2, "centre_eV": -2.43, "lower_mark_eV": -5.9, "upper_mark_eV": -0.6}, "Se 4p": {"electrons_per_atom": 4.4, "centre_eV": -3.19, "lower_mark_eV": -5.2, "upper_mark_eV": -1.1}}, "states_at_the_fermi_level_per_eV_per_atom": 0.59, "mean_states_per_eV_per_atom_in_ranges_from_the_fermi_level": {"−1.5 to 0 eV": 0.78, "−0.3 to 0 eV": 0.32, "0 to 0.3 eV": 0.59, "0 to 1.5 eV": 0.13}, "shares_at_the_fermi_level_percent": {"Mo 4d": 60, "Se 4p": 34, "Tl 6p": 2, "the rest": 4}, "states_at_the_fermi_level_per_eV_per_atom_of_its_element": {"Tl 6s": 0.019, "Tl 6p": 0.16, "Mo 4d": 0.88, "Se 4p": 0.37}}, "structure": {"cell": {"a": 9.714, "c": 12.253}, "sites": [["Tl", "3a", 0, 0, 0], ["Mo", "18f", 0.0101, 0.1629, 0.4099], ["Se", "6c", 0, 0, 0.2478], ["Se", "18f", 0.0122, 0.3693, 0.25]], "relaxed_in": "r²SCAN", "starting_structure": "a calculated one from the Materials Project"}, "ground_state": {"method": "r²SCAN", "program": "our DFT code", "energy_above_hull_meV_per_atom": 44, "magnetic_order": "none"}, "notes_on_the_results": {"notes": ["Part of Tl 6p lies far down, among the s bands, which pull its lower mark down to −13.5 eV, and can pull its centre too, which comes out at −5.62 eV, so neither is given as a value.", "Within 1.5 eV of the Fermi level the density of states, per eV and atom and averaged over about 0.1 eV, is highest (1.18) at the lower end of that range. Unaveraged, it is under 0.002, as in a gap or a very light band, from about +0.37 to +1.57 eV."]}, "run_times": {"this_property": ["Our DFT code, r²SCAN single point with density of states (15 atoms, 5×5×5 k-mesh, 10×10×10 k-mesh for the density of states): 50 s on 16 vCPUs (AMD EPYC)."]}}